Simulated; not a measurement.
{"formula": "SrIrIn3", "space_group": "P2_1/m", "property": "Mössbauer parameters", "of": {"nucleus": "193Ir"}, "method": {"name": "r²SCAN", "program": "dft", "known_error": "These runs use's own PAW data, which differ from the ground state's."}, "notes": ["Spin–orbit coupling is left out, which can move the gradients at and beside Ir and In. In our tests it moved some heavy elements' by next to nothing, and Bi's in Bi₂Se₃ by over half."], "values": {"sites": {"Ir": {"isomer_shift_mm_per_s": -0.03, "quadrupole_splitting_mm_per_s": 0.96, "Vzz_1e21_V_per_m2": 6.24, "asymmetry": 0.13, "Vzz_axis": "towards a neighbouring In"}}}, "structure": {"cell": {"a": 7.495, "b": 4.492, "c": 7.68, "beta": 105.74}, "sites": [["Sr", "2e", 0.206, 0.25, 0.179], ["Ir", "2e", 0.454, 0.25, 0.736], ["In", "2e", 0.0828, 0.25, 0.6544], ["In", "2e", 0.6475, 0.25, 0.4831], ["In", "2e", 0.6531, 0.25, 0.0895]], "relaxed_in": "r²SCAN", "starting_structure": "a calculated one from the Alexandria database"}, "ground_state": {"method": "r²SCAN", "program": "dft", "energy_above_hull_meV_per_atom": 49, "magnetic_order": "none"}, "notes_on_the_results": {"notes": ["The parameters are for atoms at rest. Velocities are for the γ ray of 73 keV. The splitting has the sign of eQVzz, for the ground level's tabulated quadrupole moment Q of +751 mb (Stone, IAEA, INDC(NDS)-0833, 2021).", "By Löwdin's projections in the DFT code, Ir's d orbitals hold 8.25 electrons, and dxy + dx²−y² − (dxz + dyz)/2 − dz² is +0.05, with z along the axis of Vzz. These counts move charge from anions to cations, so they compare only between sites with like neighbours, and to about 0.03 electron. A positive imbalance makes Vzz more positive, but uneven p orbitals, which aren't counted, often outweigh it.", "The isomer shift is against Ir metal, from the density at the nucleus by a straight line that is fitted to the measured shifts of 7 sites. So few sites make the known error itself unsure, and five of them are complex ions, which we calculated in salts of our own choice.", "The remaining notes are on the crystal's structure and ground state.", "Another structure of this formula, one from Alexandria in space group Pnma, lies 30 meV per atom below the crystal."]}, "run_times": {"this_property": ["r²SCAN single point with electric field gradients (10 atoms, 1,584 k-points): 39 s on 16 vCPUs (Intel Xeon).", "r²SCAN single point with electric field gradients on a coarser k-mesh as a check (10 atoms, 770 k-points): 2.6 min on 4 vCPUs (Intel Xeon).", "r²SCAN single point (10 atoms, 336 k-points): 19 s on 16 vCPUs (Intel Xeon).", "Together these used 26 vCPU-minutes."]}}